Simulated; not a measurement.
{"formula": "C2H8Cl6CuNZr", "space_group": "P2_1/c", "property": "relaxed structure and formation energy", "method": {"name": "r²SCAN+rVV10", "program": "dft", "known_error": "On molecular and organic crystals with hydrogen in our tests, none with a Hubbard U, it put 14 formation energies 0.1 eV per atom below their measured enthalpies, and made volumes 5% too small, on average. Its competing phases and elements may have used any of our builds. Put on one zero, their energies agreed within 0.13 meV per atom in nine of ten, but about one magnetic run in fifty ended in another state."}, "notes": ["The hull is built from a list of measured and predicted phases of these elements, in the same method. Most of those were relaxed by a learned potential and then loosely by DFT, which in a few left the potential's cell as it was.", "In our tests the cohesive energies of 22 transition metals missed by 0.4 eV per atom on average, and a compound carries its elements' errors in proportion.", "The formation energy leaves out zero-point energy, which matters with so much hydrogen, and in our tests those of compounds rich in N–H bonds lay 0.06 to 0.19 eV per atom below their measured enthalpies.", "The groups are judged by their atoms' distances, and leave out bonds to metals.", "A label such as H1 counts that element's sites, in the structure's order.", "Our list of phases has no other structure of this formula, so none was compared.", "r²SCAN binds monovalent Cu in halides too weakly against divalent Cu and the metal, by 0.3 to 0.5 eV for each Cu atom in our tests against measurement. So it makes the real CuCl, CuBr and CuI unstable, and halides with less Cu too stable.", "r²SCAN+rVV10 puts Cu's and Ag's filled d levels too high, so such a compound's gap is typically 0.6 to 1.1 eV too narrow, and can close."], "values": {"formation_energy_eV_per_atom": -0.905, "energy_above_hull_meV_per_atom": 39, "cohesive_energy_eV_per_atom": 3.9, "band_gap_eV": 2.41, "gap_is_direct": true, "least_direct_gap_eV": 2.41, "density_g_per_cm3": 2.46, "volume_Å3_per_atom": 14.69, "magnetic_order": "none", "covalent_groups_of_non_metals_per_formula_unit": {"C2H8N": 1}, "dimensions_of_bonding": 1, "is_polar": false, "nearest_neighbours_Å": {"N–H": 1.03, "H–C": 1.09, "Cu–Cl": 2.24, "H–Cl": 2.4, "Zr–Cl": 2.4}, "neighbours": {"N": "2 H at 1.03 Å (106° apart) and 2 C at 1.49 Å (C–N–C 113°)", "H1": "1 N at 1.03 Å, facing 1 Cl at 2.54 Å (N–H···Cl 140°)", "H2": "1 N at 1.03 Å, facing 1 Cl at 2.40 Å (N–H···Cl 147°)", "H3, H4, H5, H6, H7 and H8": "1 C at 1.09 Å", "Cu": "4 Cl at 2.24 to 2.37 Å and 1 Zr at 2.97 Å [CuCl₄ tetrahedron, angles 96 to 118°]", "Zr": "6 Cl at 2.40 to 2.54 Å and 1 Cu at 2.97 Å [ZrCl₆ octahedron, angles 86 to 94°]", "C1 and C2": "3 H at 1.09 Å and 1 N at 1.49 Å", "Cl1": "1 H at 2.40 Å (bonded to another atom) and 1 Zr at 2.49 Å", "Cl2, Cl3, Cl4 and Cl5": "1 Cu at 2.24 to 2.37 Å and 1 Zr at 2.48 to 2.54 Å (Cu–Cl–Zr 76 to 87°)", "Cl6": "1 Zr at 2.40 Å"}, "lowest_mixture_of_other_formulas": [{"formula": "(NH4)2ZrCl6", "space_group": "Fm-3m", "share_of_atoms": 0.447, "formation_energy_eV_per_atom": -1.171, "structure_is_by_analogy": true}, {"formula": "CH4", "space_group": "I-43m", "share_of_atoms": 0.263, "formation_energy_eV_per_atom": -0.258, "structure_is_from": "the Materials Project"}, {"formula": "Cu2ZrCl6", "space_group": "P2_1/c", "share_of_atoms": 0.237, "formation_energy_eV_per_atom": -1.489, "structure_is_from": "our own calculations"}, {"formula": "C", "share_of_atoms": 0.053}], "energy_above_that_mixture_meV_per_atom": 39}, "measured": ["Measured at 293 K: a = 10.235 Å, b = 9.427 Å, c = 12.691 Å and β = 109.90° (Dattelbaum and Martin, Inorganic Chemistry, 1999; COD 4322012). The relaxed volume is 3.0% smaller. In the measured cell, the relaxed fractional coordinates put every atom but H within 0.14 Å of its measured place, and every H within 0.30 Å. A measured place of H is often rough, above all where it was found with X-rays, which hardly see H and put it too near the atom that it is bonded to.", "Measured: volume 15.15 Å³/atom (293 K, diffraction)."], "structure": {"cell": {"a": 10.099, "b": 9.415, "c": 12.44, "beta": 109.29}, "sites": [["N", "4e", 0.1695, 0.1893, 0.3027], ["H", "4e", 0.0954, 0.2317, 0.7793], ["H", "4e", 0.115, 0.0957, 0.2973], ["H", "4e", 0.1742, 0.1675, 0.136], ["H", "4e", 0.1959, 0.2021, 0.477], ["H", "4e", 0.3006, 0.2114, 0.7246], ["H", "4e", 0.3382, 0.1236, 0.4437], ["H", "4e", 0.3251, 0.1012, 0.2448], ["H", "4e", 0.313, 0.1887, 0.9313], ["Cu", "4e", 0.2411, 0.6975, 0.232], ["Zr", "4e", 0.2532, 0.7427, 0.5009], ["C", "4e", 0.2484, 0.1866, 0.2207], ["C", "4e", 0.2612, 0.2087, 0.423], ["Cl", "4e", 0.0547, 0.5992, 0.8969], ["Cl", "4e", 0.094, 0.6516, 0.6056], ["Cl", "4e", 0.1495, 0.5615, 0.3441], ["Cl", "4e", 0.3576, 0.5674, 0.1416], ["Cl", "4e", 0.3915, 0.6649, 0.8826], ["Cl", "4e", 0.4294, 0.5737, 0.5988]], "relaxed_in": "r²SCAN+rVV10", "before_relaxation": {"source": "a measured one from the Crystallography Open Database", "space_group": "P2_1/c", "cell": {"a": 10.235, "b": 9.427, "c": 12.691, "beta": 109.9}, "sites": [["N", "4e", 0.1714, 0.1977, 0.3046], ["H", "4e", 0.11, 0.232, 0.777], ["H", "4e", 0.117, 0.12, 0.29], ["H", "4e", 0.193, 0.159, 0.156], ["H", "4e", 0.214, 0.215, 0.469], ["H", "4e", 0.272, 0.223, 0.713], ["H", "4e", 0.309, 0.134, 0.435], ["H", "4e", 0.315, 0.118, 0.243], ["H", "4e", 0.319, 0.207, 0.923], ["Cu", "4e", 0.2474, 0.6958, 0.2429], ["Zr", "4e", 0.2497, 0.7462, 0.5004], ["C", "4e", 0.25, 0.1871, 0.2237], ["C", "4e", 0.2634, 0.2179, 0.4218], ["Cl", "4e", 0.0584, 0.5933, 0.8955], ["Cl", "4e", 0.0952, 0.6607, 0.6032], ["Cl", "4e", 0.1428, 0.5664, 0.3482], ["Cl", "4e", 0.3534, 0.5681, 0.1417], ["Cl", "4e", 0.3903, 0.6615, 0.8898], ["Cl", "4e", 0.4222, 0.5767, 0.5969]]}}, "notes_on_the_results": {"notes": ["DFT reaches this structure both by itself and after a learned potential has taken the relaxation's first steps. No distortion of lower symmetry was looked for, except any that an order of spins or orbitals brings, so the crystal may be unstable against one.", "Through its 4 Cl, Cu shares edges with 2 Zr. Through its 6 Cl, Zr shares edges with 2 Cu. That count leaves out N and C.", "The strongest bonds, judged by their lengths, form chains and separate C₂H₈N groups, and the shortest contact between those is H–H at 2.40 Å. That joins two of one kind of part, and not parts of different kinds. Between atoms other than H it is N–Cl at 3.32 Å.", "The formation energy is relative to N₂ molecules, H₂ molecules, fcc Cu, ω-Zr (lower in r²SCAN+rVV10 than its usual form), graphite and Cl₂ molecules.", "The relaxed crystal is itself among the listed phases, one from the Materials Project, and the Materials Project or the COD lists a sample in its space group.", "No moments survive from a start with parallel spins.", "The band gap is direct, at Γ."]}, "run_times": {"relaxation_and_ground_state": ["The learned potential PET-MAD, first guess at the structure, which DFT may not use (76 atoms): 27 s on 4 vCPUs (AMD EPYC).", "r²SCAN+rVV10 single point, 2 runs (76 atoms, 12 k-points, spin-polarised): 21 to 25 s each on 16 vCPUs (AMD EPYC).", "r²SCAN+rVV10 relaxation, 3 runs (76 atoms): from 21 s (36 k-points, 2 steps) to 47 s (12 k-points, 11 steps) on 16 vCPUs (AMD EPYC), summing to 1.7 min.", "r²SCAN+rVV10 single point with band energies, 3 runs (76 atoms, 12 k-points): from 25 s (bands at 18 k-points) to 38 s (bands at 49 k-points) on 16 vCPUs (AMD EPYC), summing to 90 s.", "Together these used 65 vCPU-minutes."]}}